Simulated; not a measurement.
{"formula": "K2MnF5·H2O", "space_group": "P2_1/m", "property": "relaxed structure and formation energy", "method": {"name": "r²SCAN+U (U = 1.7 eV on Mn)", "program": "dft", "known_error": "On oxides and halides with a U in our tests, it missed measured formation enthalpies by 0.03 eV per atom and volumes by 1% on average. Its competing phases and elements may have used any of our builds. Put on one zero, their energies agreed within 0.13 meV per atom in nine of ten, but about one magnetic run in fifty ended in another state."}, "notes": ["The hull is built from a list of measured and predicted phases of these elements, in the same method. Most of those were relaxed by a learned potential and then loosely by DFT, which in a few left the potential's cell as it was.", "The energies of the metals with a U, and of O₂, F₂ and Cl₂, each have a shift that is fitted to measured formation enthalpies.", "In our tests on fluorides of Cr and Co, the method favoured the metal's higher valence by about 0.2 eV per metal atom, which bears on the energy above the hull.", "A label such as K1 counts that element's sites, in the structure's order.", "The formation energy is relative to bcc K, Mn's fitted energy, O₂'s fitted energy, H₂ molecules and F₂'s fitted energy.", "Our list of phases has no other structure of this formula, so none was compared.", "In our tests on five chlorides and bromides, the gap in r²SCAN with a U was up to 1.5 eV too narrow. We have tested no fluoride, whose gap may be several eV too narrow.", "r²SCAN+U can choose the wrong magnetic order, or give one to a crystal that really has none."], "caution": "Some of these results are doubtful; see the notes after them.", "structure": {"cell": {"a": 5.87, "b": 8.254, "c": 6.102, "beta": 96.93}, "sites": [["K", "2e", 0.0853, 0.25, 0.5269], ["K", "2e", 0.4993, 0.25, 0.1023], ["Mn", "2a", 0, 0, 0], ["O", "2e", 0.5661, 0.25, 0.5533], ["H", "4f", 0.3663, 0.6551, 0.3691], ["F", "2e", 0.946, 0.25, 1.0171], ["F", "4f", 0.2016, 0.0112, 0.2639], ["F", "4f", 0.2436, 0.0329, 0.8394]], "relaxed_in": "r²SCAN+U (U = 1.7 eV on Mn)", "before_relaxation": {"source": "a measured one from the Crystallography Open Database", "space_group": "P2_1/m", "cell": {"a": 5.881, "b": 8.127, "c": 6.259, "beta": 96.35}, "sites": [["K", "2e", 0.1047, 0.25, 0.549], ["K", "2e", 0.5001, 0.25, 0.1207], ["Mn", "2a", 0, 0, 0], ["O", "2e", 0.5867, 0.25, 0.5643], ["H", "4f", 0.3646, 0.6558, 0.3688], ["F", "2e", 0.929, 0.25, 0.9894], ["F", "4f", 0.184, 0.0257, 0.264], ["F", "4f", 0.254, 0.0324, 0.8514]]}}, "values": {"formation_energy_eV_per_atom": -2.488, "energy_above_hull_meV_per_atom": 0, "band_gap_eV": 2.19, "gap_is_direct": true, "least_direct_gap_eV": 2.19, "density_g_per_cm3": 2.79, "volume_Å3_per_atom": 13.34, "magnetic_order": "antiferromagnetic", "kind_of_order_is_decided_in_this_method": true, "net_moment_μB_per_formula_unit": 0.0, "dimensions_of_bonding": 3, "is_polar": false, "nearest_neighbours_Å": {"O–H": 0.97, "H–F": 1.76, "Mn–F": 1.85, "K–F": 2.68}, "neighbours": {"K1": "8 F (4 at 2.68 to 2.70 and 4 at 3.10 to 3.20 Å) and 2 O at 2.81 and 3.07 Å [2 more F at 3.62 Å]", "K2": "7 F (3 at 2.73, 2 at 2.78 and 2 at 2.89 Å) and 2 O at 2.73 and 3.42 Å [1 more F at 3.23 Å]", "Mn": "6 F (2 at 1.85, 2 at 1.88 and 2 at 2.09 Å) [MnF₆ octahedron, uneven bonds]", "O": "2 H at 0.97 Å (107° apart) and 4 K at 2.73 to 3.42 Å", "H": "1 O at 0.97 Å, facing 1 F at 1.76 Å (O–H···F 169°)", "F1": "2 Mn at 2.09 Å (161° apart) and 4 K (1 at 2.73 and 3 at 3.12 to 3.23 Å)", "F2": "1 H at 1.76 Å (bonded to another atom), 1 Mn at 1.88 Å and 3 K (1 at 2.68, 1 at 2.89 and 1 at 3.10 Å)", "F3": "1 Mn at 1.85 Å and 3 K (1 at 2.70, 1 at 2.73 and 1 at 2.78 Å)"}, "shortest_distances_of_other_pairs_Å": {"K–Mn": 3.58, "K–K": 3.76}, "lowest_mixture_of_other_formulas": [{"formula": "K2MnF5", "space_group": "C2/c", "share_of_atoms": 0.727, "formation_energy_eV_per_atom": -2.996, "structure_is_by_analogy": true}, {"formula": "H2O", "space_group": "Cmc2_1", "share_of_atoms": 0.273, "formation_energy_eV_per_atom": -1.094, "structure_is_from": "the Materials Project"}], "energy_above_that_mixture_meV_per_atom": -11}, "measured": ["Measured at an unlisted temperature: a = 5.881 Å, b = 8.127 Å, c = 6.259 Å and β = 96.35° (Roisnel et al., Journal of Solid State Chemistry 150, 104, 2000; COD 1521860). The relaxed volume is 1.3% smaller. In the measured cell, the relaxed fractional coordinates put every atom within 0.19 Å of its measured place.", "Measured: density 2.79 g/cm³ (X-ray density).", "Measured: density 2.71 g/cm³ (298 K, pycnometry).", "Measured: volume 13.51 Å³/atom (diffraction)."], "notes_on_the_results": {"notes": ["DFT reaches this structure both by itself and after a learned potential has taken the relaxation's first steps. No distortion of lower symmetry was looked for, except any that an order of spins or orbitals brings, so the crystal may be unstable against one.", "Through its 6 F, Mn shares corners with 2 Mn (Mn–F–Mn 161°). That count leaves out K and O.", "The relaxed crystal is itself among the listed phases, one from the Materials Project, and the Materials Project or the COD lists a sample in its space group.", "Occupations of the d shells' natural orbitals, out of 1 for each spin, with U = 1.7 eV on Mn: Mn, majority 1.00 × 2, 0.99, 0.98, 0.35 and minority 0.22, 0.14, 0.08, 0.07, 0.06.", "The electrons with a U may settle in several states, and this is the lowest that a search found in this cell.", "The band gap is direct, at the zone-boundary point k = (0.5, 0.5, −0.5). The conduction bands are as low at the zone-boundary point k = (0.5, 0, −0.5), to within 0.01 eV. Here k is in the reciprocal axes of the conventional cell."]}, "run_times": {"relaxation_and_ground_state": ["The learned potential PET-OMat, first guess at the structure, which DFT may not use (22 atoms): 9 s on 4 vCPUs (Intel Xeon).", "r²SCAN+U single point, 6 runs (22 atoms, spin-polarised): from 19 s (36 k-points, light settings) to 25 s (36 k-points) on 4 vCPUs (AMD EPYC), summing to 2.2 min.", "r²SCAN+U single point, 25 runs (spin-polarised): from 9 s (22 atoms, 36 k-points, light settings) to 30 s (22 atoms, 96 k-points, light settings) on 16 vCPUs (AMD EPYC), summing to 7.2 min.", "r²SCAN+U search for the lowest filling of the orbitals, 3 runs (22 atoms, 8 k-points, spin-polarised, light settings): 14 to 33 s each on 4 vCPUs (AMD EPYC), summing to 78 s.", "r²SCAN+U relaxation, 3 runs (22 atoms, spin-polarised): from 15 s (24 k-points, 5 steps) to 35 s (36 k-points, 10 steps) on 16 vCPUs (AMD EPYC), summing to 72 s.", "r²SCAN+U single point with band energies, 3 runs (22 atoms, 126 k-points, spin-polarised): from 24 s (bands at 59 k-points) to 36 s (bands at 135 k-points) on 16 vCPUs (AMD EPYC), summing to 84 s.", "Together these used 2.9 vCPU-hours."]}}